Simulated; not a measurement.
{"formula": "RhAsTe", "space_group": "P2_13", "property": "relaxed structure and formation energy", "method": {"name": "r²SCAN", "program": "dft", "known_error": "On compounds other than oxides and halides in our tests, it missed measured formation enthalpies by 0.06 eV per atom and volumes by 1.6% on average. Its competing phases and elements may have used any of our builds. Put on one zero, their energies agreed within 0.13 meV per atom in nine of ten, but about one magnetic run in fifty ended in another state."}, "notes": ["A learned potential took the relaxation's first steps, and DFT finished it. No distortion of lower symmetry was looked for, except any that an order of spins or orbitals brings, so the crystal may be unstable against one.", "The values with spin–orbit coupling rest on a further run, with no atom moved. All the others leave it out.", "The hull is built from a list of measured and predicted phases of these elements, in the same method. Most of those were relaxed by a learned potential and then loosely by DFT, which in a few left the potential's cell as it was.", "In our tests the cohesive energies of 22 transition metals missed by 0.4 eV per atom on average, and a compound carries its elements' errors in proportion.", "The formation energy is relative to fcc Rh, black As (not its usual form) and trigonal Te.", "The relaxed crystal is itself among the listed phases, one from the Materials Project."], "caution": "Some of these results are doubtful; see the notes after them.", "values": {"formation_energy_eV_per_atom": -0.554, "energy_above_hull_meV_per_atom": 8, "cohesive_energy_eV_per_atom": 4.08, "band_gap_eV": 0.71, "gap_is_direct": false, "least_direct_gap_eV": 1.07, "density_g_per_cm3": 8.5, "volume_Å3_per_atom": 19.9, "magnetic_order": "none", "formation_energy_with_spin_orbit_eV_per_atom": -0.547, "band_gap_with_spin_orbit_eV": 0.67, "least_direct_gap_with_spin_orbit_eV": 1.04, "dimensions_of_bonding": 3, "is_polar": false, "nearest_neighbours_Å": {"Rh–As": 2.52, "As–Te": 2.62}, "neighbours": {"Rh": "3 As at 2.52 Å and 3 Te at 2.64 Å [RhAs₃Te₃ octahedron, angles 85 to 98°]", "As": "3 Rh at 2.52 Å and 1 Te at 2.62 Å", "Te": "1 As at 2.62 Å and 3 Rh at 2.64 Å"}, "lowest_mixture_of_other_formulas": [{"formula": "RhAs2", "space_group": "P2_1/c", "share_of_atoms": 0.5, "formation_energy_eV_per_atom": -0.568, "structure_is_from": "the Materials Project"}, {"formula": "RhTe2", "space_group": "C2/m", "share_of_atoms": 0.5, "formation_energy_eV_per_atom": -0.469, "structure_is_by_analogy": true}], "energy_above_that_mixture_meV_per_atom": -35}, "measured": ["Measured on RhAsTe (pyrite type, Pa-3): density 8.66 g/cm³ (298 K, X-ray density).", "Measured on RhAsTe (pyrite-type derivative): density 8.66 g/cm³ (298 K, X-ray density)."], "structure": {"cell": {"a": 6.204}, "sites": [["Rh", "4a", 0.2608, 0.2608, 0.2608], ["As", "4a", 0.8721, 0.8721, 0.8721], ["Te", "4a", 0.6281, 0.6281, 0.6281]], "relaxed_in": "r²SCAN", "before_relaxation": {"source": "a calculated one from the Alexandria database", "space_group": "P2_13", "cell": {"a": 6.239}, "sites": [["Rh", "4a", 0.2611, 0.2611, 0.2611], ["As", "4a", 0.8727, 0.8727, 0.8727], ["Te", "4a", 0.6272, 0.6272, 0.6272]]}}, "notes_on_the_results": {"notes": ["Through its 3 As, Rh shares corners with 6 Rh (Rh–As–Rh 117°). That count leaves out Te.", "The crystal lies 8 meV per atom above another structure of this formula, one built by analogy in space group Pbca. That structure has a formation energy of −0.562 eV per atom and 20.3 Å³ per atom, and is listed with 24 atoms in its primitive cell. On its own mesh of k-points, that structure's gap is 0.5 eV in r²SCAN (a full calculation, which looks between those k-points, may find it up to 1 eV narrower, or closed).", "The RhTe₂ in the mixture lies 37 meV per atom below a measured form, which is in space group Pa-3 (COD 4124648).", "No moments survive from a start with parallel spins.", "The band gap is indirect, from a point near k = (0.37, 0.35, 0) to a point near k = (0.08, 0.08, 0.08). The least direct gap lies at a point near k = (0.25, 0.03, 0.07). Here k is in the reciprocal axes of the conventional cell.", "Without spin–orbit coupling, a narrow gap in r²SCAN of a compound of Sb, Te, Hg or Tl can be too wide as well as too narrow."]}, "run_times": {"relaxation_and_ground_state": ["The learned potential PET-MAD, first guess at the structure, which DFT may not use (12 atoms): 11 s on 4 vCPUs (AMD EPYC).", "r²SCAN single point, 4 runs (12 atoms): from 9 s (54 k-points) to 27 s (250 k-points) on 4 vCPUs (AMD EPYC), summing to 71 s.", "r²SCAN relaxation (12 atoms, 5×5×5 k-mesh, 4 steps): 18 s on 4 vCPUs (AMD EPYC).", "r²SCAN single point with band energies, 4 runs (12 atoms, 5×5×5 k-mesh): from 15 s (bands at 10 k-points) to 23 s (bands at 34 k-points) on 4 vCPUs (AMD EPYC), summing to 79 s.", "r²SCAN+SOC single point with band energies, 2 runs (12 atoms, 54 k-points, bands at 13 k-points): 21 s each on 16 vCPUs (AMD EPYC).", "Together these used 23 vCPU-minutes."]}}